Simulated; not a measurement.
{"formula": "Ti2Sn3", "space_group": "Cmce", "property": "surface energy and work function", "of": {"face": "(1 0 0)", "terminations": ["Ti0.25Sn0.25 (out of TiSn), with TiSn2 at 1.49 Å beneath it as cut", "Ti0.75Sn0.75 (out of TiSn), with TiSn2 at 1.49 Å beneath it as cut"]}, "method": {"name": "r²SCAN on a slab", "program": "dft", "known_error": "In our r²SCAN tests, work functions were 0.2 eV too low on average and up to 0.7 (37 faces of 16 crystals), and five elements' mean surface energies within 21% of measurement; compounds' are untested."}, "notes": ["The surface stress is rough: in our test on one face of a metal, it went from 0.8 to 1.9 N/m with the mesh and the thickness.", "The cut shares one plane's atoms unevenly between the two sides, and a face that ends in a whole plane can have very different values.", "The slab's two sides differ, so its energy and stress are their means, and any pair of numbers is in the order of the terminations.", "The slab is bare and stoichiometric. A learned potential (PET-OMat) chose its cut and starting positions, from which r²SCAN relaxed it, with its middle held. A reconstruction may have been missed, and no other thickness was tried.", "The values leave out spin–orbit coupling."], "structure": {"cell": {"a": 5.966, "b": 19.99, "c": 7.022}, "sites": [["Ti", "8e", 0.25, 0.1631, 0.25], ["Ti", "8f", 0, 0.0807, 0.5472], ["Sn", "8e", 0.25, 0.0202, 0.25], ["Sn", "8f", 0, 0.1213, 0.9263], ["Sn", "8f", 0, 0.2244, 0.5713]], "relaxed_in": "r²SCAN", "starting_structure": "a measured one from the Crystallography Open Database", "slab": {"atoms": 80, "thickness_A": 11.9, "surface_cell": {"a": 7.02, "b": 19.99, "gamma": 90.0}}}, "values": {"mean_surface_energy_J_per_m2": 1.18, "work_function_eV": [4.1, 4.12], "mean_tensile_surface_stress_averaged_over_directions_N_per_m": 0.4, "outer_atoms_move_out_from_slab_middle_A": [{"Ti": -0.43, "Sn": 0.21}, {"Ti": -0.36, "Sn": {"least": 0.21, "greatest": 0.32}}]}, "ground_state": {"method": "r²SCAN", "program": "dft", "energy_above_hull_meV_per_atom": 0, "magnetic_order": "none"}, "notes_on_the_results": {"notes": ["The cut breaks 19.9 Ti–Sn (2.84 to 3.10 Å), 18.5 Sn–Sn (2.98 to 3.63 Å) and 5.7 Ti–Ti (2.98 to 3.05 Å) bonds per nm², for the two new faces together.", "Another cut of this face gives 1.2 J/m², as the mean of its two sides."]}, "run_times": {"this_property": ["The learned potential PET-OMat, first guess at the structure, which DFT may not use (20 atoms): 11 s on 4 vCPUs (AMD EPYC).", "The learned potential PET-OMat, screening and relaxations of candidate slabs, 4 runs (at most 112 atoms): from 42 s (1 face) to 3.3 min (15 faces) on 16 vCPUs (AMD EPYC), summing to 5.7 min.", "r²SCAN relaxation in a fixed cell, 4 runs (cell with vacuum): from 63 s (40 atoms, 42 k-points, 5 steps) to 4.7 min (80 atoms, 12 k-points, 6 steps) on 16 vCPUs (AMD EPYC), summing to 13 min.", "r²SCAN single point, 7 runs: from 51 s (40 atoms, 80 k-points, cell with vacuum) to 7.8 min (80 atoms, 24 k-points, cell with vacuum) on 16 vCPUs, summing to 19 min.", "Together these used 10 vCPU-hours.", "These runs were for 4 cuts of its faces together."]}}